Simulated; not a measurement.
{"formula": "Tl2ZrF6", "space_group": "P4_2/mnm", "property": "band gap", "method": {"name": "HSE06, without phonons or spin–orbit coupling, but for the values that name the coupling", "program": "dft", "known_error": "In our tests on ten halides of Tl or Pb, HSE06 without spin–orbit coupling missed the measured gap by 0.3 eV on average, either way."}, "notes": ["HSE06's band edges were sought on its k-mesh, at points where the ground state's bands lie at or near their edges, and where its own levels pointed to a narrower gap. So a place that symmetry doesn't fix is usually taken from those bands, and is only rough.", "The change that spin–orbit coupling makes to the gap is from HSE06 made self-consistent with it.", "In our tests on five halides of Tl or Pb, HSE06's gap with the coupling was 0.4 to 1.0 eV narrower than the measured one.", "Coordinates of k are in the reciprocal axes of the conventional cell."], "caution": "The crystal's structure or ground state is in some doubt; see the notes after the results.", "structure": {"cell": {"a": 5.678, "c": 11.965}, "sites": [["Tl", "4e", 0, 0, 0.3371], ["Zr", "2a", 0, 0, 0], ["F", "4f", 0.2523, 0.2523, 0], ["F", "8j", 0.3275, 0.3275, 0.3774]], "relaxed_in": "r²SCAN", "starting_structure": "a calculated one from the Open Quantum Materials Database"}, "values": {"band_gap_eV": 5.83, "gap_type": "indirect", "valence_top_at": "Γ", "conduction_bottom_at": "near k = (0.4, 0, 0)", "least_direct_gap_eV": 6.08, "least_direct_gap_at": "near k = (0.29, 0, 0)", "band_gap_with_spin_orbit_eV": 5.6, "least_direct_gap_with_spin_orbit_eV": 5.84}, "ground_state": {"method": "r²SCAN", "program": "dft", "energy_above_hull_meV_per_atom": 44, "band_gap_eV": 5.16, "band_gap_with_spin_orbit_eV": 4.9, "magnetic_order": "none"}, "notes_on_the_results": {"notes": ["The remaining notes are on the crystal's structure and ground state.", "The crystal lies 44 meV per atom above another structure of this formula, one built by analogy with a form of K₂ZrF₆, in space group C2/c."]}, "run_times": {"this_property": ["HSE06 single point with band energies, 2 runs (18 atoms): 7 s (8 k-points, bands at 3 k-points) and 13 s (16 k-points, bands at 6 k-points) on 16 vCPUs (AMD EPYC).", "HSE06+SOC single point with band energies (18 atoms, 8 k-points, bands at 3 k-points): 1.7 min on 16 vCPUs (Intel Xeon).", "Together these used 32 vCPU-minutes."]}}